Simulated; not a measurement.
{"formula": "RaMgF4", "space_group": "Cmc2_1", "property": "electric field gradients and quadrupole couplings", "method": {"name": "r²SCAN", "program": "dft", "known_error": "In our tests on 74 crystals, 83 quadrupole couplings of various elements lay typically 10% from the measured ones, and within 25% four times in five, though small ones can be far off."}, "notes": ["The gradients are for atoms at rest. Vzz is the tensor's principal value of largest size. A coupling is the size of eQVzz/h, for the isotope's tabulated quadrupole moment Q (Stone, IAEA, INDC(NDS)-0833, 2021). A site's number counts its element's sites in the structure's order.", "We haven't compared a gradient at Ra with measurement, so the known error doesn't cover it.", "The values leave out spin–orbit coupling.", "The remaining notes are on the crystal's structure and ground state.", "Nearly all the compounds of Ra from which the hull is built are copies of like elements' compounds, so a missing competing phase is likelier than usual.", "The gap of a halide in r²SCAN is typically 25 to 35% too narrow, by our tests.", "With spin–orbit coupling a gap in r²SCAN is usually too narrow, so it needn't be nearer the real one than the gap without."], "structure": {"cell": {"a": 4.217, "b": 14.399, "c": 5.883}, "sites": [["Ra", "4a", 0, 0.1408, 0], ["Mg", "4a", 0, 0.4101, 0.0084], ["F", "4a", 0, 0.0805, 0.5092], ["F", "4a", 0, 0.3112, 0.2315], ["F", "4a", 0, 0.3182, 0.7698], ["F", "4a", 0, 0.4938, 0.2733]], "relaxed_in": "r²SCAN", "starting_structure": "a guess, made by putting other elements into another crystal's structure, with its cell estimated from like compounds, by learned potentials and a fit to DFT's volumes"}, "values": {"sites": {"Ra": {"Vzz_1e21_V_per_m2": 15.8, "asymmetry": 0.03}, "Mg": {"Vzz_1e21_V_per_m2": 1.86, "asymmetry": 0.28, "Vzz_axis": "along a (towards a neighbouring F)", "isotope": "25Mg", "quadrupole_coupling_size_MHz": 8.95, "highest_NQR_line_MHz": 2.65}, "F1": {"Vzz_1e21_V_per_m2": 4.09, "asymmetry": 0.21}, "F2": {"Vzz_1e21_V_per_m2": 1.66, "asymmetry": 0.29}, "F3": {"Vzz_1e21_V_per_m2": 1.73, "asymmetry": 0.5}, "F4": {"Vzz_1e21_V_per_m2": 3.89, "asymmetry": 0.23}}}, "ground_state": {"method": "r²SCAN", "program": "dft", "energy_above_hull_meV_per_atom": 7, "magnetic_order": "none"}, "run_times": {"this_property": ["r²SCAN single point with electric field gradients (12 atoms, 216 k-points): 36 s on 4 vCPUs (Intel Xeon)."]}}